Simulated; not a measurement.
{"formula": "Eu2Cu(SO4)2(OH)4", "space_group": "P2_1/c", "property": "magnetic ground state among collinear orders", "method": {"name": "r²SCAN+U (U = 3 eV on Cu)", "program": "dft", "known_error": "It can choose the wrong order, or give one to a crystal that really has none, and on three antiferromagnets of divalent Cu in our tests, r²SCAN with a U made the strongest coupling 1.3 to 1.9 times the measured one. Its competing phases and elements may have used one too. Put on one zero, their energies agreed within 0.13 meV per atom in nine of ten, but about one magnetic run in fifty ended in another state."}, "notes": ["The moments are spins alone, and a site's is that within a sphere whose radius is about 0.4 of its atom's shortest bond.", "r²SCAN puts Eu's filled 4f levels too high, which narrows the gap of a compound of divalent Eu or closes it, and its volume can be 5% too small. It also binds trivalent Eu too weakly, by about 0.6 eV for each Eu atom beyond its usual error, in our test against measurement.", "Beside the open 4f shell of trivalent Ce, Eu or Yb, the gap in r²SCAN+U usually opens at the 4f levels, and was 4 to 8 times too narrow in our tests on five oxides."], "caution": "Some of these results are doubtful; see the notes after them.", "values": {"magnetic_order": "ferromagnetic", "kind_of_order_is_decided_in_this_method": false, "net_moment_μB_per_formula_unit": 13.0, "magnetisation_T": 0.65, "site_moments_μB": {"Eu": 6.05, "Cu": 0.63}, "list_of_orders": [{"order": "parallel spins", "energy_meV_per_magnetic_atom": 0}, {"order": "spins opposed in all of the Cu–Cu pairs at 6.37 Å, none at 6.39 Å and none of the Eu–Eu pairs at 3.80 Å", "energy_meV_per_magnetic_atom": 0.1}, {"order": "spins opposed in all of the Cu–Cu pairs at 6.37 Å, half at 6.39 Å and half of the Eu–Eu pairs at 3.80 Å", "energy_meV_per_magnetic_atom": 1.2}, {"order": "Cu opposed to Eu", "energy_meV_per_magnetic_atom": 23}]}, "structure": {"cell": {"a": 6.371, "b": 6.805, "c": 10.823, "beta": 98.44}, "sites": [["Eu", "4e", 0.0745, 0.006, 0.321], ["Cu", "2a", 0, 0, 0], ["H", "4e", 0.2415, 0.7144, 0.6197], ["H", "4e", 0.274, 0.6155, 0.3905], ["S", "4e", 0.3602, 0.1722, 0.6299], ["O", "4e", 0.0989, 0.6817, 0.6329], ["O", "4e", 0.1243, 0.651, 0.3758], ["O", "4e", 0.2029, 0.0518, 0.5436], ["O", "4e", 0.2496, 0.1982, 0.7424], ["O", "4e", 0.4004, 0.1416, 0.0725], ["O", "4e", 0.4478, 0.5555, 0.8348]], "relaxed_in": "r²SCAN+U (U = 3 eV on Cu)", "starting_structure": "a measured one from the Crystallography Open Database"}, "ground_state": {"method": "r²SCAN+U", "program": "dft", "energy_above_hull_meV_per_atom": 0}, "notes_on_the_results": {"notes": ["By their coarse meshes of k-points, the list's energies can be several meV off.", "Its Eu has a moment of about 6 μB, which marks it as trivalent, or nearly so. The real trivalent ion has no moment in its ground state, since its orbital moment, which is left out here, cancels its spin. r²SCAN+U also puts its one empty majority-spin 4f level at or just above the Fermi level, which closes any real gap or makes it far too narrow.", "The magnetic order is undecided, since the lowest states are too close to rank with confidence. One of them has opposed spins and no net moment, and the values are for another.", "This is the lowest state found from 22 collinear starts. The list's distances and energies, per Eu or Cu atom, are from rougher runs with fewer k-points, on the structure relaxed from parallel spins. With the full k-points, and relaxed only where that promised a gain, the best other state lies 0.1 meV per Eu or Cu atom higher. The list leaves out further states, from +2.0 up.", "The electrons with a U may settle in several states, and this is the lowest that a search found in this cell."]}}